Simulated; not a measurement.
{"material": "amorphous SiO₂/largely crystalline HfO₂ with an oxide layer of Ac", "family": "dipole layers between amorphous silica and largely crystalline hafnia", "design": {"dopant": "Ac", "codopant": null, "share": 50}, "added_cations_1e14_per_cm2": {"Ac": 7.26}, "method": "Learned potentials made this structure. NEP89 quenched the two films, and PET-MAD relaxed them, and then, with every mass set to 25 u, melted the middle of the stack at 5000 K, held it at 3200 K for 4.5 ps, cooled it to 1400 K in 9 ps and then to 100 K, and relaxed it. r²SCAN at 500 eV (PAW, Γ point, dipole correction) then relaxed it for up to 12 steps, towards 0.12 eV/Å. Atoms tagged 0 stayed where the potentials put them, and those tagged 2 moved as one body. The undoped stacks' and crystalline oxides' values were calculated beforehand in the DFT code, with the same PAW files. A threshold shift is the vacuum step of a blank, which is the same stack with a layer of HfO₂, less this stack's.", "check_against_measurements": "This method missed its check: for six elements, differences between mean shifts were 0.32 V off, where 0.25 was allowed and predicting no change gives 0.44. That supports a large change's direction, and not its size. The other quantities are unchecked. No measured shift was compared for Ac.", "limits": "There is no silicon channel, gate metal or fixed charge, and the layer was put at the interface by hand. The potentials have no explicit long-range electrostatics. PET-MAD's energies favour large dipoles more than r²SCAN's do, so it probably exaggerates differences between layers. The slab's free faces can set its gap. The melt's height is fixed by an assumed volume for each oxide, which the added thickness mostly repeats.", "note": "This is one small glass. Its step scatters from glass to glass by 0.6 to 1.2 V, depending on the layer, so only the mean of many is a prediction. A state's shares are as the DFT code divides it among the atoms, and another division would give other shares.", "zero_of_the_shifts": "The blank only adds HfO₂ to HfO₂, which should shift nothing, yet its vacuum step lies 0.26 ± 0.05 V from that of the stack with no layer, for an unknown cause. So the zero of these shifts is unsure by about that much, and those from the blank were mostly more negative than the measured ones.", "threshold_shift_of_all_cells_V": {"mean": -0.705, "standard_error": 0.076, "cells": 128, "mean_from_the_stack_with_no_layer": -0.44}, "r2SCAN": {"vacuum_step_hafnia_less_silica_eV": -0.154, "slab_gap_eV": 4.034, "highest_filled_state_shares": {"Si": 0.0, "O": 0.95, "Hf": 0.04, "Ac": 0.01}, "lowest_empty_state_shares": {"Si": 0.17, "O": 0.67, "Hf": 0.03, "Ac": 0.13}, "threshold_shift_V": -1.446, "largest_force_left_eV_per_angstrom": 1.14, "dopants": {"Ac": {"effective_coordination_number": 6.28, "oxygen_bond_angstrom": 2.57, "share_of_its_oxygens_on_Si": 0.47, "share_of_its_oxygens_on_Hf": 0.61}}, "Si_O_Si_bridges": 39, "oxygens_on_one_Si": 17, "O_O_bonds": 0}, "structure_from_the_learned_potentials": {"cell_angstrom": [10.5, 10.5, 30.0], "elements": "Si Si Si Si O Si O O O O O O O O Si O Si O O O O Si Si O Si O Si Si O Si O Si O O Si O O Si Si O Si O O O Si O Si O O O O O O O O Si O O O Si O O O O O O Si O O O Si O O O O Hf Hf Hf O O Hf O Hf O Hf O O Hf O O Hf Hf O O Hf Hf O O Hf Hf O O O O Hf O O Hf O Hf O O Hf O O O O O O O Hf O O O O Hf Hf O O O O O Hf Hf O O O O O O O O Hf Hf Ac O Ac O Ac Ac Ac Ac O O O O O O O Ac Ac O O O", "tags": "10110101010010101001100110010000001010010001110011011111001011010101111012222222211112211112212111111122111221212121221211121121221112221212222211111111111111111111", "positions_angstrom": [[5.599, 4.407, 14.821], [0.029, 0.477, 6.303], [3.486, 0.334, 11.921], [2.047, 2.293, 10.002], [0.359, 4.674, 5.664], [9.951, 3.517, 11.136], [9.82, 3.483, 7.686], [7.281, 10.362, 12.059], [0.684, 6.24, 7.873], [6.809, 8.017, 11.085], [0.181, 1.954, 5.651], [3.672, 9.9, 7.955], [0.196, 4.993, 11.233], [10.15, 7.222, 5.674], [4.558, 3.793, 9.613], [7.643, 7.976, 5.752], [9.945, 6.683, 8.812], [6.54, 6.491, 7.55], [8.519, 3.264, 5.383], [5.999, 10.169, 9.607], [1.611, 7.36, 11.308], [5.299, 6.483, 8.562], [2.772, 0.63, 7.353], [6.888, 0.696, 14.444], [7.136, 9.5, 10.64], [7.267, 3.893, 7.605], [9.726, 9.904, 8.824], [7.511, 8.271, 15.86], [4.418, 3.445, 8.054], [9.18, 8.419, 6.179], [9.658, 9.838, 5.503], [4.358, 3.107, 6.484], [4.987, 6.878, 5.472], [2.139, 1.494, 8.582], [1.288, 5.884, 12.108], [1.559, 10.446, 6.511], [5.385, 9.081, 13.567], [0.732, 6.16, 6.243], [6.57, 6.749, 5.962], [4.903, 7.897, 9.247], [3.713, 6.039, 6.134], [9.44, 8.628, 7.798], [3.912, 6.239, 7.738], [5.578, 2.887, 10.381], [4.542, 9.48, 9.326], [7.821, 8.707, 14.303], [8.556, 4.02, 8.56], [9.779, 0.637, 7.747], [2.762, 10.209, 13.225], [9.896, 7.462, 10.159], [2.232, 6.563, 5.742], [0.501, 2.635, 10.274], [5.208, 5.362, 9.756], [5.922, 4.756, 13.257], [8.595, 3.461, 10.079], [0.462, 8.495, 10.897], [7.074, 5.351, 5.312], [8.817, 5.601, 8.883], [10.453, 9.204, 12.188], [9.993, 3.36, 6.074], [2.716, 5.227, 12.409], [2.452, 1.316, 11.193], [3.708, 4.437, 5.786], [0.619, 9.548, 9.605], [3.584, 1.677, 6.395], [9.294, 2.974, 12.468], [7.146, 3.866, 5.98], [8.098, 6.822, 16.258], [3.764, 9.651, 10.764], [8.506, 9.952, 9.84], [6.822, 9.804, 13.566], [5.812, 2.971, 5.75], [0.772, 0.351, 21.055], [0.723, 6.726, 24.635], [7.727, 6.726, 24.628], [4.226, 0.107, 23.158], [5.976, 2.772, 24.258], [7.726, 0.109, 23.159], [5.976, 4.242, 22.865], [9.478, 6.771, 22.672], [9.475, 2.771, 24.265], [2.734, 6.396, 16.799], [1.712, 10.264, 17.286], [0.202, 2.826, 19.655], [6.583, 1.461, 20.222], [5.977, 6.77, 22.672], [9.476, 4.243, 22.874], [7.693, 9.476, 18.646], [3.403, 7.153, 14.231], [7.716, 0.041, 21.092], [4.132, 7.509, 15.994], [7.726, 5.357, 23.155], [7.722, 3.919, 24.685], [0.752, 4.96, 21.052], [0.726, 5.359, 23.161], [1.256, 2.683, 17.716], [5.868, 10.135, 19.241], [7.291, 8.015, 20.057], [2.372, 9.677, 20.352], [9.428, 4.449, 20.131], [4.118, 5.208, 20.985], [9.485, 9.491, 19.509], [2.472, 1.523, 22.676], [2.475, 9.495, 22.874], [9.581, 7.84, 20.739], [4.722, 1.171, 12.536], [2.402, 4.049, 18.539], [0.724, 0.109, 23.161], [5.978, 1.52, 22.675], [7.264, 5.215, 17.08], [2.472, 6.774, 22.677], [7.734, 5.266, 21.033], [4.226, 5.358, 23.156], [0.656, 6.228, 13.576], [4.228, 6.724, 24.631], [8.292, 9.42, 16.736], [9.475, 9.494, 22.869], [4.227, 3.917, 24.684], [3.901, 8.066, 20.289], [5.977, 9.492, 22.868], [5.9, 4.832, 20.269], [2.476, 1.549, 16.542], [8.529, 4.333, 18.268], [0.725, 1.477, 24.636], [5.906, 5.577, 18.478], [9.656, 1.1, 20.043], [2.476, 2.771, 24.261], [8.204, 2.626, 20.506], [7.724, 9.168, 24.686], [0.723, 9.169, 24.686], [0.976, 8.188, 20.914], [5.299, 2.965, 19.966], [5.576, 8.852, 20.794], [2.474, 8.022, 24.262], [4.226, 9.166, 24.685], [0.726, 3.92, 24.688], [1.923, 8.781, 18.58], [7.726, 1.477, 24.635], [4.245, 0.032, 21.106], [4.225, 1.475, 24.63], [2.476, 4.244, 22.872], [9.475, 1.522, 22.678], [5.976, 8.02, 24.258], [9.475, 8.021, 24.258], [2.171, 6.397, 19.469], [2.994, 3.62, 10.061], [4.262, 0.808, 14.96], [0.339, 10.19, 15.744], [6.837, 2.544, 12.24], [2.152, 4.82, 14.985], [1.154, 8.669, 14.133], [4.871, 6.923, 12.272], [2.442, 0.81, 19.043], [0.332, 3.382, 16.162], [9.848, 6.409, 19.479], [7.894, 1.019, 18.578], [5.985, 8.418, 16.413], [5.401, 5.789, 15.682], [6.892, 3.76, 15.656], [2.734, 2.876, 20.631], [9.044, 1.284, 16.079], [0.01, 0.982, 17.987], [4.303, 3.425, 14.891], [3.115, 9.331, 16.045]]}, "structure_after_r2SCAN": {"cell_angstrom": [10.5, 10.5, 30.0], "elements": "Si Si Si Si O Si O O O O O O O O Si O Si O O O O Si Si O Si O Si Si O Si O Si O O Si O O Si Si O Si O O O Si O Si O O O O O O O O Si O O O Si O O O O O O Si O O O Si O O O O Hf Hf Hf O O Hf O Hf O Hf O O Hf O O Hf Hf O O Hf Hf O O Hf Hf O O O O Hf O O Hf O Hf O O Hf O O O O O O O Hf O O O O Hf Hf O O O O O Hf Hf O O O O O O O O Hf Hf Ac O Ac O Ac Ac Ac Ac O O O O O O O Ac Ac O O O", "tags": "10110101010010101001100110010000001010010001110011011111001011010101111012222222211112211112212111111122111221212121221211121121221112221212222211111111111111111111", "positions_angstrom": [[5.866, 4.73, 14.519], [0.029, 0.477, 6.303], [3.587, 0.417, 11.895], [2.139, 2.263, 10.002], [0.359, 4.674, 5.664], [10.095, 3.693, 10.98], [9.82, 3.483, 7.686], [7.163, 10.4, 11.958], [0.684, 6.24, 7.873], [6.868, 8.046, 10.986], [0.181, 1.954, 5.651], [3.672, 9.9, 7.955], [0.376, 5.288, 10.575], [10.15, 7.222, 5.674], [4.69, 3.766, 9.591], [7.643, 7.976, 5.752], [10.237, 6.253, 9.216], [6.54, 6.491, 7.55], [8.519, 3.264, 5.383], [6.074, 10.136, 9.426], [1.796, 7.545, 11.049], [5.299, 6.483, 8.562], [2.772, 0.63, 7.353], [7.058, 0.883, 14.289], [7.163, 9.531, 10.54], [7.267, 3.893, 7.605], [9.726, 9.904, 8.824], [7.973, 8.477, 15.645], [4.418, 3.445, 8.054], [9.18, 8.419, 6.179], [9.658, 9.838, 5.503], [4.358, 3.107, 6.484], [4.987, 6.878, 5.472], [2.139, 1.494, 8.582], [1.523, 6.079, 11.813], [1.559, 10.446, 6.511], [5.493, 9.206, 13.841], [0.732, 6.16, 6.243], [6.57, 6.749, 5.962], [4.879, 7.883, 9.264], [3.713, 6.039, 6.134], [9.44, 8.628, 7.798], [3.912, 6.239, 7.738], [5.829, 2.94, 10.246], [4.587, 9.484, 9.289], [8.043, 8.878, 14.057], [8.556, 4.02, 8.56], [9.779, 0.637, 7.747], [2.956, 10.324, 13.236], [9.967, 7.55, 10.115], [2.232, 6.563, 5.742], [0.632, 2.749, 10.23], [5.237, 5.362, 9.741], [6.168, 4.754, 12.906], [8.684, 3.422, 10.06], [0.54, 8.607, 10.78], [7.074, 5.351, 5.312], [8.817, 5.601, 8.883], [10.593, 9.312, 12.099], [9.993, 3.36, 6.074], [2.926, 5.394, 12.055], [2.402, 1.242, 11.185], [3.708, 4.437, 5.786], [0.674, 9.663, 9.531], [3.584, 1.677, 6.395], [9.611, 3.436, 12.466], [7.146, 3.866, 5.98], [8.592, 7.024, 15.908], [3.931, 9.731, 10.769], [8.567, 10.059, 9.897], [6.907, 9.936, 13.524], [5.812, 2.971, 5.75], [0.731, 0.752, 20.707], [0.714, 7.2, 24.291], [7.717, 7.199, 24.284], [4.217, 0.581, 22.813], [5.966, 3.245, 23.914], [7.716, 0.582, 22.815], [5.966, 4.716, 22.521], [9.468, 7.244, 22.328], [9.465, 3.245, 23.92], [3.259, 6.924, 16.633], [1.913, 10.678, 16.984], [0.324, 3.182, 19.369], [6.616, 1.827, 19.673], [5.967, 7.243, 22.328], [9.467, 4.716, 22.53], [7.602, 9.738, 18.133], [3.463, 7.395, 14.054], [7.554, 0.45, 20.744], [4.538, 7.995, 15.648], [7.717, 5.83, 22.81], [7.712, 4.393, 24.341], [0.797, 5.366, 20.715], [0.717, 5.832, 22.816], [1.292, 3.069, 17.434], [5.825, 10.517, 18.78], [7.226, 8.406, 19.682], [2.382, 10.126, 20.064], [9.525, 4.819, 19.816], [4.161, 5.667, 20.6], [9.367, 9.866, 19.141], [2.463, 1.996, 22.331], [2.465, 9.969, 22.53], [9.569, 8.27, 20.374], [4.8, 1.368, 12.383], [2.397, 4.549, 18.054], [0.714, 0.583, 22.816], [5.968, 1.993, 22.33], [7.664, 5.471, 16.746], [2.462, 7.247, 22.332], [7.779, 5.612, 20.687], [4.216, 5.831, 22.812], [0.778, 6.28, 13.212], [4.218, 7.198, 24.286], [8.772, 9.661, 16.412], [9.465, 9.967, 22.524], [4.217, 4.39, 24.339], [3.898, 8.557, 20.042], [5.967, 9.965, 22.524], [5.958, 5.234, 19.917], [2.618, 2.012, 16.267], [8.961, 4.598, 17.839], [0.716, 1.95, 24.291], [6.242, 5.763, 18.064], [9.691, 1.442, 19.557], [2.466, 3.244, 23.916], [8.262, 2.964, 19.989], [7.715, 9.641, 24.341], [0.713, 9.642, 24.342], [0.946, 8.616, 20.591], [5.35, 3.379, 19.638], [5.608, 9.35, 20.451], [2.465, 8.495, 23.918], [4.217, 9.64, 24.34], [0.716, 4.393, 24.344], [1.913, 9.229, 18.311], [7.716, 1.95, 24.29], [4.262, 0.531, 20.763], [4.215, 1.948, 24.285], [2.466, 4.717, 22.527], [9.466, 1.996, 22.334], [5.966, 8.493, 23.914], [9.465, 8.494, 23.914], [2.237, 6.871, 19.146], [3.178, 3.497, 10.136], [4.439, 1.23, 14.837], [0.653, 10.562, 15.412], [7.112, 2.58, 12.083], [2.403, 5.195, 14.993], [1.296, 8.786, 14.01], [5.005, 6.938, 12.17], [2.496, 1.262, 18.76], [0.421, 3.673, 15.826], [9.823, 6.799, 19.164], [7.88, 1.303, 18.061], [6.534, 8.646, 16.484], [5.787, 6.281, 15.064], [7.12, 4.047, 15.368], [2.792, 3.344, 20.295], [9.26, 1.614, 15.655], [0.08, 1.336, 17.652], [4.498, 3.872, 14.772], [3.492, 9.752, 15.984]]}, "run_times": ["melt and quench of 2 cells with the learned potential PET-MAD, 64 runs (164 atoms): 2,915 to 5,634 s each on 4 vCPUs (AMD EPYC, Intel Xeon).", "r²SCAN relaxation, 128 runs (164 atoms): 361 to 2,056 s each on 16 vCPUs (AMD EPYC, Intel Xeon).", "HSE06 single point, 4 runs (164 atoms): 862 to 1,192 s each on 16 vCPUs (AMD EPYC)."]}